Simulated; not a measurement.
{"formula": "CdZnTe2", "space_group": "R3m", "property": "doping limits", "method": {"name": "r²SCAN+rVV10 supercells of the charged native defects, at one k-point, corrected for their size, and set against HSE06's band edges", "program": "VASP 6.6.1, with our DFT code for the band edges and the permittivity, and pydefect 0.10.1 for the correction", "known_error": "Where two crystals' limits differed by 0.75 eV or more, the one with the lower value had reached the higher measured carrier density in 26 of 26 p-type pairs, mostly against three oxides, and 36 of 47 n-type ones, and in wide gaps the limits can be too hopeful by 0.7 eV or more."}, "notes": ["The limits are from vacancies of Cd, Zn and Te; interstitial Cd, Zn and Te; the antisites Te on Cd, Te on Zn, Cd on Te and Zn on Te. Net charges are in brackets, with any spin. With its electrons paired, each is taken at its usual charges, or, if it has none, at growing charges of both signs, up to one that is too great for it, and beyond 4 only as far as its ions' full charges lead. Unpaired electrons are tried where one of those states has a level for them. A listed state needn't be the defect's stable one anywhere in the gap, and at a high charge may include carriers that the host traps beside it. The supercell has 48 atoms, and its images lie 11.8 Å apart. There, at one mean-value k-point, away from Γ, VASP relaxed 65 defect structures with PBEsol, and then, with r²SCAN+rVV10, each defect's best at each charge that it held. A relaxation stops, often at its first step in the second functional, once it is predicted to gain under 4 meV more in the first or 8 meV in the second, and that gain is counted. One that runs out of steps may have up to 50 meV left. The size correction (after Kumagai and Oba) uses a static permittivity of 10.5 to 10.7 by axis.", "A limit is the Fermi level at which the first of these native defects costs nothing, and says nothing of whether a dopant dissolves or is shallow.", "The remaining notes are on the crystal's structure and ground state.", "The gap in r²SCAN+rVV10 is typically 20 to 30% too narrow, by our tests.", "With spin–orbit coupling a gap in r²SCAN+rVV10 is usually too narrow, so it needn't be nearer the real one than the gap without."], "caution": "Some of these results are doubtful; see the notes after them.", "values": {"host_band_gap_eV": 1.69, "p_type_limit_above_valence_band_eV": -0.42, "n_type_limit_below_conduction_band_eV": 0.02, "growth_for_these_limits": "the best for each doping"}, "structure": {"cell": {"a": 4.446, "c": 21.933}, "sites": [["Cd", "3a", 0, 0, 0], ["Zn", "3a", 0, 0, 0.4977], ["Te", "3a", 0, 0, 0.128], ["Te", "3a", 0, 0, 0.6176]], "relaxed_in": "r²SCAN+rVV10", "starting_structure": "a calculated one from the Alexandria database"}, "ground_state": {"method": "r²SCAN+rVV10", "program": "our DFT code", "energy_above_hull_meV_per_atom": 21, "magnetic_order": "none"}, "notes_on_the_results": {"notes": ["Aligned by the mean electrostatic potential, HSE06's valence-band top lies 0.23 eV below r²SCAN+rVV10's, and its conduction-band bottom 0.22 eV above r²SCAN+rVV10's, whose gap is 1.23 eV with the supercell's settings. These values leave out spin–orbit coupling, which narrows the ground state's gap by 0.27 eV. The chemical potentials are bounded by the crystal's competing phases, calculated in our DFT code with r²SCAN+rVV10 at 0 K. Any lower form of its own formula is ignored. These energies put the crystal 21 meV per atom above its competing phases of other formulas, which is within the functional's error, so it is taken as level with them, which narrows the chemical potentials' range or fixes them.", "p-type limit: −0.42 eV, counted from the valence-band top into the gap, and so inside the band. Only with the Fermi level there would interstitial Zn (2+) cost nothing. This is with chemical potentials, counted from the elements at 0 K, of −1.03 eV for Cd, −1.07 eV for Zn and 0.00 eV for Te, in equilibrium with elemental Te, solid CdTe from the Materials Project and solid ZnTe from the Materials Project.", "In that growth, with the Fermi level at the valence-band top, the formation energies, in the order in which the donors would pin it, are 0.84 eV for interstitial Zn (2+), 0.92 eV for interstitial Cd (2+), 1.05 eV for Te on Cd (2+), 1.20 eV for Te on Zn (2+), 1.54 eV for the Te vacancy (2+), 3.83 eV for Zn on Te (4+), 3.87 eV for Cd on Te (4+), 3.51 eV for Cd on Te (3+, spin 1/2), 1.18 eV for Te on Zn (+, spin 1/2), 2.56 eV for Cd on Te (2+), 3.97 eV for Zn on Te (3+, spin 1/2), 1.32 eV for Te on Cd (+, spin 1/2), 3.12 eV for Zn on Te (2+), 2.20 eV for interstitial Zn (+, spin 1/2), 3.22 eV for Cd on Te (+, spin 1/2) and 3.60 eV for Zn on Te (+, spin 1/2). Where a defect costs more at a greater charge, by these energies it never takes that charge with the Fermi level in the gap. Interstitial Zn (2+) has 4 Te at 2.67 to 2.73 Å and 2 Cd at 3.26 Å.", "n-type limit: 0.02 eV, counted from the conduction-band bottom into the gap. With the Fermi level there, the Zn vacancy (2−) costs nothing. By HSE06's edges that is too near the edge to tell whether n-type doping is hindered. This is with chemical potentials, counted from the elements at 0 K, of 0.00 eV for Cd, −0.03 eV for Zn and −1.03 eV for Te, in equilibrium with elemental Cd, solid CdTe from the Materials Project and solid ZnTe from the Materials Project.", "In that growth, with the Fermi level at the conduction-band bottom, the formation energies, in the order in which the acceptors would pin it, are −0.03 eV for the Zn vacancy (2−), −0.01 eV for the Cd vacancy (2−), 0.82 eV for the Te vacancy (2−), 1.89 eV for the Te vacancy (3−, spin 1/2), 1.55 eV for Zn on Te (2−), 3.28 eV for Zn on Te (4−), 2.47 eV for Zn on Te (3−, spin 1/2), 1.66 eV for Cd on Te (2−), 3.34 eV for Cd on Te (4−), 2.67 eV for Cd on Te (3−, spin 1/2), 1.10 eV for the Te vacancy (−, spin 1/2), 1.73 eV for Zn on Te (−, spin 1/2), 1.74 eV for Cd on Te (−, spin 1/2), 3.69 eV for interstitial Te (2−) and 3.34 eV for interstitial Te (−, spin 1/2). Where a defect costs more at a greater charge, by these energies it never takes that charge with the Fermi level in the gap. For a lower form of interstitial Te (2−) there is only a rough estimate from PBEsol, by which it would pin the Fermi level later. Around the Zn vacancy (2−), its 4 nearest Te (at first 2.63 to 2.69 Å away) move about 0.15 Å inwards.", "Te on Cd (4+), Te on Cd (3+), Te on Zn (4+), Te on Zn (3+) and the Cd vacancy (−) are left out, since each doesn't hold that charge here, and takes electrons from the valence band or from distant atoms. Whether a defect holds a charge was tested only in PBEsol or r²SCAN, so a state that is left out might be held with the Fermi level between r²SCAN's band edge and HSE06's. The p-type limit lies beyond r²SCAN's own band edge, so such a state could pin the Fermi level sooner. A hole or an electron in a wide orbital that is made of a band's own states is taken to move with that band's edge from r²SCAN to HSE06. The formation energies above include that change, which is 0.22 eV for the Te vacancy (3−, spin 1/2).", "The remaining notes are on the crystal's structure and ground state.", "Another structure of this formula, one from the Materials Project in space group I-42d, lies 18 meV per atom below the crystal."]}, "run_times": {"this_property": ["Our DFT code, r²SCAN single point, 2 runs (4 atoms): 6 s (108 k-points) and 7 s (338 k-points) on 4 vCPUs (AMD EPYC).", "Our DFT code, r²SCAN single point with band energies, 3 runs (4 atoms): from 4 s (108 k-points, bands at 3 k-points) to 15 s (196 k-points, bands at 4 k-points) on 4 vCPUs (AMD EPYC), summing to 27 s.", "Our DFT code, HSE06 single point (4 atoms, 108 k-points): 17 s on 16 vCPUs (AMD EPYC).", "Our DFT code, r²SCAN DFPT Γ-point phonons, permittivity and Born charges with their ground state (4 atoms, 196 k-points, 784-point k-mesh for the density and further k-points of its own for the field's response): 33 s on 16 vCPUs (AMD EPYC).", "pydefect, finite-size charge corrections, 96 runs: 2 to 4 s each on 4 vCPUs, summing to 4.6 min.", "Its runs, timed or not, include those on the perfect crystal, and any on an element, but not those behind its hull of competing phases."]}}